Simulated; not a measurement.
{"formula": "CaPb2(BO3)2", "space_group": "C2/m", "property": "relaxed structure and formation energy", "method": {"name": "r²SCAN", "program": "dft", "known_error": "On oxides and halides in our tests, it missed measured formation enthalpies by 0.07 eV per atom and volumes by 1% on average. Its competing phases and elements may have used any of our builds. Put on one zero, their energies agreed within 0.13 meV per atom in nine of ten, but about one magnetic run in fifty ended in another state."}, "notes": ["A learned potential took the relaxation's first steps, and DFT finished it. No distortion of lower symmetry was looked for, except any that an order of spins or orbitals brings, so the crystal may be unstable against one.", "The values with spin–orbit coupling rest on a further run, with no atom moved. All the others leave it out. In our tests on four compounds of Pb, formation energies lay 0.12 eV per atom below measured enthalpies on average without the coupling, and 0.03 below with it.", "The hull is built from a list of measured and predicted phases of these elements, in the same method. Most of those were relaxed by a learned potential and then loosely by DFT, which in a few left the potential's cell as it was.", "Without spin–orbit coupling, which lowers free atoms of Tl, Pb, Bi and Po, the cohesive energy is too high.", "A label such as O1 counts that element's sites, in the structure's order.", "The formation energy is relative to fcc Ca, fcc Pb, α-rhombohedral B and O₂ molecules.", "Our list of phases has no other structure of this formula, so none was compared.", "The gap in r²SCAN is typically 20 to 30% too narrow, by our tests.", "With spin–orbit coupling a gap in r²SCAN is usually too narrow, so it needn't be nearer the real one than the gap without."], "values": {"formation_energy_eV_per_atom": -2.289, "energy_above_hull_meV_per_atom": 34, "cohesive_energy_eV_per_atom": 5.67, "band_gap_eV": 2.7, "gap_is_direct": false, "least_direct_gap_eV": 3.08, "density_g_per_cm3": 6.56, "volume_Å3_per_atom": 13.17, "magnetic_order": "none", "formation_energy_with_spin_orbit_eV_per_atom": -2.231, "band_gap_with_spin_orbit_eV": 2.42, "least_direct_gap_with_spin_orbit_eV": 2.81, "dimensions_of_bonding": 3, "is_polar": false, "nearest_neighbours_Å": {"B–O": 1.35, "Ca–O": 2.32, "Pb–O": 2.44}, "neighbours": {"Ca": "6 O (4 at 2.32 and 2 at 2.33 Å) [CaO₆ octahedron, angles 82 to 98°]", "Pb": "6 O (2 at 2.44, 2 at 2.61 and 2 at 2.88 Å) [2 more O at 3.03 Å]", "B": "3 O (1 at 1.35 and 2 at 1.40 Å)", "O1": "1 B at 1.35 Å, 1 Ca at 2.33 Å and 2 Pb at 2.88 Å", "O2": "1 B at 1.40 Å, 1 Ca at 2.32 Å and 2 Pb at 2.44 and 2.61 Å"}, "shortest_distances_of_other_pairs_Å": {"Pb–B": 2.9, "Pb–Pb": 3.27, "Ca–Pb": 3.63}, "lowest_mixture_of_other_formulas": [{"formula": "Pb8O3(B2O5)(BO3)2", "space_group": "Aea2", "share_of_atoms": 0.591, "formation_energy_eV_per_atom": -1.81, "structure_is_from": "the Materials Project"}, {"formula": "Ca2B2O5", "space_group": "P2_12_12_1", "share_of_atoms": 0.409, "formation_energy_eV_per_atom": -3.066, "structure_is_from": "the Materials Project"}], "energy_above_that_mixture_meV_per_atom": 34}, "structure": {"cell": {"a": 9.467, "b": 5.386, "c": 6.829, "beta": 123.72}, "sites": [["Ca", "2a", 0, 0, 0], ["Pb", "4i", 0.2076, 0, 0.6611], ["B", "4i", 0.4575, 0, 0.2573], ["O", "4i", 0.2942, 0, 0.1921], ["O", "8j", 0.0478, 0.2815, 0.2876]], "relaxed_in": "r²SCAN", "before_relaxation": {"source": "a calculated one from the Alexandria database", "space_group": "C2/m", "cell": {"a": 9.466, "b": 5.453, "c": 6.783, "beta": 121.68}, "sites": [["Ca", "2a", 0, 0, 0], ["Pb", "4i", 0.2075, 0, 0.6685], ["B", "4i", 0.456, 0, 0.2507], ["O", "4i", 0.2906, 0, 0.1723], ["O", "8j", 0.0468, 0.2822, 0.2871]]}}, "notes_on_the_results": {"notes": ["Through its 6 O, Ca shares edges with 6 Pb, and corners with 6 B. Through its 6 O, Pb shares edges with 3 Ca, 2 Pb and 1 B, and corners with 2 Pb (Pb–O–Pb 139°) and 4 B. Through its 3 O, B shares an edge with 1 Pb, and corners with 3 Ca and 4 Pb.", "No moments survive from a start with parallel spins.", "The band gap is indirect, from a point near k = (0.18, 0.56, −0.35) to the zone-boundary point k = (1, 0, 0). The least direct gap lies at the zone-boundary point k = (1, 0, 0). Here k is in the reciprocal axes of the conventional cell."]}, "run_times": {"relaxation_and_ground_state": ["The learned potential PET-MAD, first guess at the structure, which DFT may not use (11 atoms): 14 s on 4 vCPUs (AMD EPYC).", "r²SCAN single point, 3 runs (11 atoms): from 7 s (45 k-points) to 21 s (288 k-points) on 4 vCPUs (Intel Xeon), summing to 46 s.", "r²SCAN relaxation (11 atoms, 72 k-points, 10 steps): 23 s on 4 vCPUs (Intel Xeon).", "r²SCAN single point with band energies, 3 runs (11 atoms, 72 k-points): from 10 s (bands at 15 k-points) to 20 s (bands at 114 k-points) on 4 vCPUs (Intel Xeon), summing to 41 s.", "r²SCAN+SOC single point with band energies, 2 runs (11 atoms, 45 k-points): 9 s (bands at 12 k-points) and 19 s (with a search for the band edges over many further k-points) on 16 vCPUs (Intel Xeon).", "Together these used 16 vCPU-minutes."]}}